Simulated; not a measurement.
{"formula": "La3ZnAlS7", "space_group": "P6_3", "property": "refractive index and optical absorption", "method": {"name": "r²SCAN by independent particles, moved to HSE06's gap, without excitons, local fields, phonons or spin–orbit coupling", "program": "dft", "known_error": "In our tests on 54 crystals with direct gaps over 1.2 eV, it missed the refractive index measured below the gap by 3% on average, while Abbe numbers were about a quarter too high, and absorption near the edge was often only half the measured."}, "notes": ["r²SCAN misplaces the f levels of La, so the transitions from or to them are unreliable.", "The onsets share the error of HSE06's gap. In our tests on 150 semiconductors to which it gave 1 to 4 eV, HSE06 missed the measured gap by 0.3 eV on average, and was up to about 1 eV too narrow in ionic ones.", "Coordinates of k are in the reciprocal axes of the conventional cell.", "The remaining notes are on the crystal's structure and ground state.", "The gap in r²SCAN is typically 20 to 30% too narrow, by our tests."], "caution": "Some of these results are doubtful; see the notes after them.", "structure": {"cell": {"a": 10.277, "c": 6.118}, "sites": [["La", "6c", 0.1377, 0.3752, 0], ["Zn", "2a", 0, 0, 0.0635], ["Al", "2b", "1/3", "2/3", 0.4189], ["S", "2b", "1/3", "2/3", 0.7827], ["S", "6c", 0.0927, 0.2486, 0.5334], ["S", "6c", 0.1037, 0.5831, 0.2723]], "relaxed_in": "r²SCAN", "starting_structure": "a calculated one from the Materials Project"}, "values": {"refractive_index_at_long_wavelengths": 2.44, "electronic_permittivity": 5.97, "refractive_index_at_589_nm": 2.57, "refractive_index_at_589_nm_by_polarisation": {"across c": 2.61, "along c": 2.49}, "birefringence_at_long_wavelengths": 0.095, "birefringence_at_589_nm": 0.111, "abbe_number": 15, "onset_of_direct_absorption_at_1_per_μm_eV": 3.6, "onset_above_band_gap_eV": 0.29, "onset_of_direct_absorption_at_10_per_μm_eV": 4.04, "direct_absorption_at_589_nm_per_μm": 0, "efficiency_of_an_ideal_solar_cell_0.5_μm_thick_by_direct_absorption_percent": 0.8}, "ground_state": {"method": "r²SCAN", "program": "dft", "energy_above_hull_meV_per_atom": 7, "magnetic_order": "none"}, "notes_on_the_results": {"notes": ["Every transition is moved up by 0.59 eV, which makes the least direct gap 3.52 eV, as in HSE06. The band gap in HSE06 is 3.31 eV, and without phonons nothing is absorbed between the two.", "The transition across r²SCAN's least direct gap, at a point near k = (0, 0, 0.19), is forbidden or nearly so: its Kane energy 2|p|²/m is under 0.01 eV. The first transition at that point whose mean Kane energy is 1 eV or more lies 1.03 eV higher.", "Some polarisation reaches 1 per μm at 3.60 eV, and at 3.72 eV all of them do, a spread of 0.12 eV. By axis, it is first reached at 3.60 eV across c and 3.72 eV along c. In between, the strongest absorption falls back to 1.8 per μm, at 3.71 eV.", "Up to 11 eV, the mean ε₂, smoothed, has a peak of 9.6 at 6.9 eV.", "Spin–orbit coupling, which is left out, narrows the band gap by 0.05 eV, and may move the onsets by as much.", "The remaining notes are on the crystal's structure and ground state.", "The crystal's relaxation moved far from the starting structure."]}, "run_times": {"this_property": ["HSE06 single point with band energies (24 atoms, 36 k-points, bands at 4 k-points): 46 s on 32 vCPUs (AMD EPYC).", "r²SCAN single point with independent-particle optics, 2 runs (24 atoms, 45 k-points): 52 s (1 k-point for the optics, 119 empty bands) and 15 min (176 empty bands) on 4 vCPUs (AMD EPYC).", "Together these used 88 vCPU-minutes."]}}